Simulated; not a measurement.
{"formula": "HgCdTeSe", "space_group": "R3m", "property": "point defect", "of": {"defect": "In on Cd's site"}, "method": {"name": "HSE06 supercell at one k-point, with the atoms held where r²SCAN+rVV10 left them after a search in PBEsol, and corrected for its size", "program": "VASP 6.6.1, with our DFT code for the band gap and the permittivities, and pydefect 0.10.1 for the correction", "known_error": "Twenty donors' levels were 0.13 eV from measured ones on average, but the eight deeper than 0.1 eV were 0.3 off and the worst 1.2; those tests had no host whose gap r²SCAN closes."}, "notes": ["Charges from +1 to −1 were calculated, in a supercell of 48 atoms whose images lie 11.8 Å apart. There, at one mean-value k-point, away from Γ, VASP relaxed eleven defect structures with PBEsol, and then, with r²SCAN+rVV10, the best at each charge that the defect held. A relaxation stops, often at its first step in the second functional, once it is predicted to gain under 4 meV more in the first or 8 meV in the second, and that gain is counted. One that runs out of steps may have up to 50 meV left. The size correction (after Kumagai and Oba) uses a static permittivity of 13.4 to 15.1 by axis, from our DFT code's perturbation theory with r²SCAN. That functional gives this crystal next to no gap, so the permittivity is a rough one, from a coarse k-mesh that avoids the points of high symmetry.", "A shallow level's depth isn't the hybrid's own, since the model takes its mass and permittivity from the study in r²SCAN."], "caution": "Some of these results are doubtful; see the notes after them.", "structure": {"cell": {"a": 4.474, "c": 21.856}, "sites": [["Hg", "3a", 0, 0, 0], ["Cd", "3a", 0, 0, 0.4892], ["Te", "3a", 0, 0, 0.6189], ["Se", "3a", 0, 0, 0.122]], "relaxed_in": "r²SCAN+rVV10", "starting_structure": "a calculated one from the Alexandria database"}, "values": {"host_band_gap_eV": 0.4, "stable_charges": [1, 0], "transition_levels": [{"charges": "+1/0", "above_valence_band_eV": 0.4, "below_conduction_band_eV": 0.0, "kind": "shallow donor"}]}, "ground_state": {"method": "r²SCAN+rVV10", "program": "our DFT code", "energy_above_hull_meV_per_atom": 41, "magnetic_order": "none"}, "notes_on_the_results": {"notes": ["VASP then ran HSE06 on two of the defect's structures and on the perfect cell, with the atoms held. Those are the states that were stable in r²SCAN or might become so, and the hybrid hasn't tested any other charge. The valence-band top is the perfect cell's highest level, moved by r²SCAN's step from its k-point to the true top, and the gap of 0.4 eV is HSE06's by our DFT code. Spin–orbit coupling is left out, and may narrow that gap by up to a few tenths of an eV.", "As the Fermi level rises through the gap, the defect's charge goes from +1 to 0. (+1/0) is shallow: no deeper state of its electron was found, and a hydrogen-like model with a calculated band mass of 0.064 free-electron masses binds it by under 0.01 eV. No negative state was found to be stable in the gap.", "Counting from the valence-band top, the study from r²SCAN+rVV10's energies, in the same gap, has (+1/0) shallow, under 0.01 eV from the conduction-band bottom by a hydrogen-like model.", "At a charge of +1, it has 3 Se at 2.65 Å and 1 Te at 2.79 Å, where Cd had 3 Se at 2.69 Å and 1 Te at 2.83 Å.", "At a charge of −1 the extra electrons spread widely from each of the search's usual starting structures that settled in PBEsol, whose conduction band lies too low. So four distorted starting structures were relaxed again at a k-point where that band lies 0.53 eV higher. The lowest structure that kept those electrons localised was relaxed in r²SCAN+rVV10 at the usual k-point, and kept them there too.", "With so narrow a gap in r²SCAN the bands are far from parabolic, so the band mass is rough, and so is a shallow level's depth. Only the nearest neighbours are listed, so longer bonds may be left out.", "In r²SCAN+rVV10 the crystal's bands meet or nearly do, so its step to the valence-band top is rough.", "The remaining notes are on the crystal's structure and ground state.", "The ground state's bands, in r²SCAN+rVV10, touch or overlap only slightly, and that functional can close a real gap."]}, "run_times": {"this_property": ["Our DFT code, r²SCAN single point, 2 runs (4 atoms): 7 s (108 k-points) and 29 s (1,728 k-points) on 4 vCPUs (AMD EPYC).", "Our DFT code, r²SCAN single point with band energies, 2 runs (4 atoms, 392 k-points): 11 s (bands at 3 k-points) and 26 s (bands at 180 k-points) on 4 vCPUs (AMD EPYC).", "Our DFT code, r²SCAN single point with band energies (4 atoms, 392 k-points, bands at 663 k-points): 16 s on 16 vCPUs (AMD EPYC).", "Our DFT code, HSE06 single point (4 atoms, 108 k-points): 21 s on 16 vCPUs (AMD EPYC).", "Our DFT code, HSE06 single point with band energies (4 atoms, 108 k-points, bands at 3 k-points): 17 s on 16 vCPUs (Intel Xeon 6975P-C).", "Our DFT code, r²SCAN single point with band energies (4 atoms, 196 k-points, bands at 4 k-points): 5 s on 4 vCPUs (Intel Xeon 6975P-C).", "Our DFT code, r²SCAN DFPT permittivity and Born charges with their ground state (4 atoms, 64 k-points): 6.3 min on 4 vCPUs (Intel Xeon Platinum 8124M).", "Our DFT code, r²SCAN DFPT Γ-point phonons with their ground state (4 atoms, 64 k-points): 31 s on one H100 GPU.", "pydefect, finite-size charge corrections, 12 runs: 2 to 3 s each on 4 vCPUs (AMD EPYC), summing to 26 s.", "Its runs, timed or not, include those on the perfect crystal, and the semilocal search for the defect's structures."]}}